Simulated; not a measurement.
{"formula": "MnFeAlB2", "space_group": "Amm2", "property": "magnetocrystalline anisotropy and orbital moments", "method": {"name": "r²SCAN with spin–orbit coupling, in the projected form, by second variation, summed by tetrahedra", "program": "dft", "known_error": "On 20 ferromagnetic metals in our tests, given their measured structures and orders, it had the measured easy direction for 16 and the anisotropy constant within a factor of two for 10, but another order can reverse its sign. r²SCAN has no unique form for spins that can tilt. On 60 random magnets with small cells, in the DFT code but with smearing, older PAW data and coarser k-meshes, the spin–orbit part in its multicollinear form, which we trust less, differed from the projected form's by a median of 21%, and had the other sign for 6. In the projected form, second variation came within 10% of self-consistent runs for 56 of the 58 of those that had both."}, "notes": ["The anisotropy is for 0 K, and includes the dipolar energy. We haven't tested the orbital moments against measurements.", "The remaining notes are on the crystal's structure and ground state.", "r²SCAN puts the magnetic metals Cr, Fe and Co too low in energy beside many of their compounds, so one that has been made can seem unstable, most of all where that element is among its competing phases.", "r²SCAN can give a metal moments that are too large, or that the real one lacks, and can choose the wrong order."], "caution": "Some of these results are doubtful; see the notes after them.", "structure": {"cell": {"a": 2.837, "b": 2.922, "c": 11.085}, "sites": [["Mn", "2a", 0, 0, 0], ["Fe", "2a", 0, 0, 0.2928], ["Al", "2b", 0.5, 0, 0.6475], ["B", "2b", 0.5, 0, 0.441], ["B", "2b", 0.5, 0, 0.8537]], "relaxed_in": "r²SCAN", "starting_structure": "a calculated one from the Open Quantum Materials Database"}, "values": {"anisotropy_constant_MJ_per_m3": 0.017, "anisotropy_energy_meV_per_magnetic_atom": 0.0025, "hard_axis": "a", "direction_is_clear_of_the_k_point_error": false, "orbital_moments_μB": {"spins along c": {"Mn": 0.006, "Fe": 0.024}, "spins along b": {"Mn": 0.009, "Fe": 0.034}}}, "ground_state": {"method": "r²SCAN", "program": "dft", "energy_above_hull_meV_per_atom": 3, "magnetic_order": "antiferromagnetic"}, "notes_on_the_results": {"notes": ["In the calculated order, spins are parallel out to 2.72 Å, and opposed in all of the Fe–Fe pairs at 2.84 Å and in all of the Mn–Mn pairs at 2.84 Å. The real crystal's pattern can be another.", "Spin–orbit coupling is added to the collinear state by second variation. In r²SCAN the spin moments within atomic spheres are Mn ±1.76, Fe ±1.78 μB. The magnetic atoms are taken to be those of Mn and Fe.", "The easiest direction comes out as c. Spins along b cost 0.0025 meV per magnetic atom more, and along a, the hardest, 0.1950. The barrier between the first two is K = 0.017 MJ/m³, to within about 0.014 from the k-points and how they are summed. K is too near its error, so which direction is easier isn't settled.", "In meV per magnetic atom, the energy along b less that along c is made of +0.0061 from spin–orbit coupling in second variation with smearing, −0.0022 from removing the smearing and −0.0014 from the dipolar fields between the atoms (without a sample's shape). Half the change in each element's spin–orbit energy is Mn +0.0252, Fe −0.0187, Al +0.0001, B −0.0002. That splits what two elements cause together equally between them, and would add up to the first part if second order were exact.", "Orbital moments are means over a site's atoms, projected on orthogonalised (Löwdin) atomic orbitals, in second variation, and positive where parallel to the atom's spin.", "The elements' parts nearly cancel, so second variation may be far off a self-consistent result.", "The dipolar part is summed over the spin density of the run without spin–orbit coupling. It leaves out each atom's field on itself, taking an atom to be all the points that lie nearest to it. With touching spheres as the atoms, it would be −0.0006 meV per magnetic atom, in place of −0.0014.", "In its projected form, r²SCAN sees the spin density only along the direction that is being tested, so a tilt of the spins away from that direction has no exchange field.", "The finest k-mesh has 3,200 points. The directions' energies are summed on it by tetrahedra, which have no smearing but converge more slowly with the k-mesh. The density, the spin and orbital moments and the elements' shares have a Gaussian smearing of 0.1 eV. The PAW data and the cutoff, of 561 eV, are the defaults of the DFT code."]}, "run_times": {"this_property": ["r²SCAN single point (10 atoms, 400 k-points, spin-polarised): 18 s on 4 vCPUs (Intel Xeon).", "NumPy and SciPy, dipolar sum over the spin density: 4 s on 4 vCPUs (Intel Xeon).", "r²SCAN single point with force-theorem magnetic anisotropy, continued from the converged state (10 atoms, 400 k-points, 3,200-point k-mesh for the non-self-consistent bands, spin-polarised): 4.0 min on 4 vCPUs (Intel Xeon).", "Together these used 18 vCPU-minutes."]}}